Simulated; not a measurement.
{"series": "Substitutes for As, and its vacancy, at the 90° Shockley partial (Al core; double period) in AlAs", "what_changes": "the defect", "about": "These values are gathered from the members' own records, and the series may have further members that aren't given here. A pair of members is compared in the methods that have both. The methods disagree on it if two put it in opposite orders, each by more than any stated margin, and it's otherwise too close to tell if one is within that margin. Signs are counted likewise. A percentage is null where the mean size is within the margin. Agreement between methods doesn't show that they're right.", "quantities": [{"quantity": "the binding energy at the best place found, with the Fermi level at mid-gap unless a note says otherwise, in eV (positive for attraction)", "methods_and_checks": ["Plane-wave PAW DFT, on periodic arrays of dislocations 1 to 4 nm apart. r²SCAN relaxed the structures, and the other methods are single points. This kind of calculation missed its small check against measurements. In Si, r²SCAN binds neutral O 44% and neutral B 90% more strongly than measured, and neutral Au 53% more weakly, though measurements average over sites. A weaker check of sites, mostly against images of nitride alloys, passed with 9 of 10: in eight cases in GaN, AlN and diamond (four from one experiment) r²SCAN puts the solute on the observed side of the core, as its size alone would, and in GaN it picks the dislocation that gathers more Al, but not the one that gathers more Mg. Binding energies in other hosts, and the charge levels, are unchecked."], "members": [{"member": "vacancy", "note": "Its charge is +1 at the core and +1 in the perfect crystal. Its record lists doubts.", "r²SCAN": 1.87, "HSE06": 1.9, "dielectric-dependent r²SCAN hybrid": 1.84}, {"member": "C", "note": "Its charge is +1 at the core and −1 in the perfect crystal. Its record lists doubts.", "r²SCAN": 0.6}, {"member": "N", "r²SCAN": 0.8}, {"member": "O", "note": "Its charge is +1 at the core and +1 in the perfect crystal. Its record lists doubts.", "r²SCAN": 1.47, "HSE06": 1.49, "dielectric-dependent r²SCAN hybrid": 1.52}, {"member": "Al", "r²SCAN": 1.96, "HSE06": 2.04, "dielectric-dependent r²SCAN hybrid": 1.98}, {"member": "Si", "note": "Its charge is +1 at the core and −1 in the perfect crystal. Its record lists doubts."}, {"member": "P", "r²SCAN": 0.1, "HSE06": 0.1, "dielectric-dependent r²SCAN hybrid": 0.1}, {"member": "S", "note": "Its charge is +1 at the core and +1 in the perfect crystal. Its record lists doubts.", "dielectric-dependent r²SCAN hybrid": 0.7}, {"member": "Ga", "note": "Its charge is +1 at the core and 0 in the perfect crystal. Its record lists doubts.", "r²SCAN": 1.94, "HSE06": 2.04, "dielectric-dependent r²SCAN hybrid": 2.02}, {"member": "Ge", "note": "Its charge is +1 at the core and −1 in the perfect crystal. Its record lists doubts."}, {"member": "Se", "note": "Its charge is +1 at the core and +1 in the perfect crystal. Its record lists doubts.", "r²SCAN": 0.6, "HSE06": 0.6}, {"member": "In", "note": "Its charge is +1 at the core and 0 in the perfect crystal. Its record lists doubts.", "r²SCAN": 1.93, "HSE06": 2.04, "dielectric-dependent r²SCAN hybrid": 1.98}, {"member": "Sb", "note": "Its charge is +2 at the core and 0 in the perfect crystal. Its record lists doubts."}, {"member": "Te", "note": "Its charge is +1 at the core and +1 in the perfect crystal. Its record lists doubts.", "r²SCAN": 0.6, "HSE06": 0.6}, {"member": "Bi", "note": "Its charge is +2 at the core and 0 in the perfect crystal. Its record lists doubts."}]}]}